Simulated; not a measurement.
{"material": "amorphous La₀.₇Si₀.₃O₁.₆₅ on GaN", "family": "amorphous insulators on GaN and silicon carbide", "design": {"channel": "GaN", "host": "La", "guest": "Si", "share": 0.3, "nitrogen": 0}, "what": "one periodic stack of amorphous La₀.₇Si₀.₃O₁.₆₅ and GaN(0001), with two interfaces", "formula": "Ga120La28H18N120O75Si12", "method": "Quenched from the melt with the learned potential PET-MAD, and partly relaxed in r²SCAN with the channel's inner planes held. The barriers use this stack's line-up, HSE06 edges for the channel, and dielectric-dependent PBE0 edges for the vibrating glass. The channel is two mirrored halves, whose backs are capped with hydrogen and face each other across a gap.", "check_against_measurements": {"summary": "Barriers for holes were compared with 18 photoemission values from three groups, mostly of simple oxides on GaN. A change of insulator within one group's values was 0.63 eV off, against 1.03 eV for predicting no change, but among the metal oxides alone it was hardly better than predicting no change. Barriers for electrons failed the same check (1.6 eV off, no better than no change), and oxynitrides, the interface's own dipole and the other properties are unchecked.", "properties": {"barrier for holes": {"bar": "missed, with an error in a change of 0.63 eV, where 0.5 was allowed and predicting no change gives 1.03", "least_change_taken_as_resolved": "0.65 eV"}}, "failed": {"barrier for electrons": "an error in a change of 1.63 eV, against a bar of 0.50 and 1.60 for predicting no change"}}, "known_limit": "Against 12 measured cases on GaN and SiC, ten of this method's conduction edges were within about 0.8 eV, as often high as low. MgO's was about 3 eV too low, and that of an oxide of Al and Ti 1.5 eV too high. So a change in the barrier for electrons between insulators was no better than predicting none.", "caveats": ["By our own rule, a cell is partly crystallised if its cations' strongest Bragg peak is over half a perfect crystal's. Glassy ones have 0.15 to 0.4 of it, and some lie between.", "The hybrid's gaps of these glasses can miss those of real films by about 2 eV either way. Silica's is 9.9 eV against a measured 8.9 (Afanas'ev and Stesmans, 2000), and MgO's barriers on GaN are 2.3 eV for holes and 0.1 for electrons, against a measured 1.2 and 2.8 (Supardan and colleagues, 2019)."], "against_photoemission": "This very pair wasn't compared. In the check's La₂O₃ on GaN, the barrier for holes is 0.97 eV below one group's measured value. This design may miss by another amount.", "quench_ps": 14.1, "partly_crystallised": false, "strongest_bragg_peak_of_the_cations": 0.286, "barriers_ev": {"electrons": 2.351, "holes": 0.53}, "r2scan_gap_at_one_k_point_ev": 2.142, "largest_force_left_ev_angstrom": 0.078, "structure_from_learned_potential": {"lattice_angstrom": [[9.567, 5.524, 0.0], [-9.567, 5.524, 0.0], [0.0, 0.0, 47.431]], "sites_fractional": [["Ga", 0.997, 0.4985, 0.5911], ["Ga", 0.1744, 0.8359, 0.5928], ["Ga", 0.0062, 0.9985, 0.5943], ["Ga", 0.1666, 0.3284, 0.5898], ["Ga", 0.3218, 0.654, 0.5909], ["Ga", 0.3425, 0.1725, 0.594], ["Ga", 0.4997, 0.5106, 0.5917], ["Ga", 0.6626, 0.8275, 0.5847], ["Ga", 0.5026, 0.992, 0.5927], ["Ga", 0.6688, 0.3336, 0.5942], ["Ga", 0.8309, 0.6636, 0.5894], ["Ga", 0.8316, 0.1657, 0.5844], ["N", 0.1631, 0.6644, 0.5775], ["N", 0.3419, 0.0045, 0.5792], ["N", 0.1695, 0.1632, 0.5788], ["N", 0.3286, 0.495, 0.5767], ["N", 0.4923, 0.8218, 0.5775], ["N", 0.5057, 0.3419, 0.5795], ["N", 0.6683, 0.6672, 0.5753], ["N", 0.8342, 0.9974, 0.5796], ["N", 0.6642, 0.1643, 0.5782], ["N", 0.8323, 0.4958, 0.5778], ["N", 0.0027, 0.8331, 0.5787], ["N", 0.9994, 0.3309, 0.5772], ["Ga", 0.166, 0.667, 0.5367], ["Ga", 0.334, 0.001, 0.5376], ["Ga", 0.1679, 0.1659, 0.5373], ["Ga", 0.3335, 0.4998, 0.5361], ["Ga", 0.497, 0.8319, 0.5359], ["Ga", 0.5007, 0.3344, 0.5379], ["Ga", 0.6665, 0.6647, 0.5349], ["Ga", 0.8355, 0.9995, 0.5357], ["Ga", 0.6641, 0.167, 0.5363], ["Ga", 0.8328, 0.4986, 0.5368], ["Ga", 0.0011, 0.8335, 0.5374], ["Ga", 0.0019, 0.3353, 0.5356], ["N", 0.0, 0.5, 0.5233], ["N", 0.1667, 0.8333, 0.5233], ["N", 0.0, 0.0, 0.5233], ["N", 0.1667, 0.3333, 0.5233], ["N", 0.3333, 0.6667, 0.5233], ["N", 0.3333, 0.1667, 0.5233], ["N", 0.5, 0.5, 0.5233], ["N", 0.6667, 0.8333, 0.5233], ["N", 0.5, 0.0, 0.5233], ["N", 0.6667, 0.3333, 0.5233], ["N", 0.8333, 0.6667, 0.5233], ["N", 0.8333, 0.1667, 0.5233], ["Ga", 0.0, 0.5, 0.482], ["Ga", 0.1667, 0.8333, 0.482], ["Ga", 0.0, 0.0, 0.482], ["Ga", 0.1667, 0.3333, 0.482], ["Ga", 0.3333, 0.6667, 0.482], ["Ga", 0.3333, 0.1667, 0.482], ["Ga", 0.5, 0.5, 0.482], ["Ga", 0.6667, 0.8333, 0.482], ["Ga", 0.5, 0.0, 0.482], ["Ga", 0.6667, 0.3333, 0.482], ["Ga", 0.8333, 0.6667, 0.482], ["Ga", 0.8333, 0.1667, 0.482], ["N", 0.1667, 0.6667, 0.4685], ["N", 0.3333, 1.0, 0.4685], ["N", 0.1667, 0.1667, 0.4685], ["N", 0.3333, 0.5, 0.4685], ["N", 0.5, 0.8333, 0.4685], ["N", 0.5, 0.3333, 0.4685], ["N", 0.6667, 0.6667, 0.4685], ["N", 0.8333, 1.0, 0.4685], ["N", 0.6667, 0.1667, 0.4685], ["N", 0.8333, 0.5, 0.4685], ["N", 0.0, 0.8333, 0.4685], ["N", 1.0, 0.3333, 0.4685], ["Ga", 0.1667, 0.6667, 0.4273], ["Ga", 0.3333, 1.0, 0.4273], ["Ga", 0.1667, 0.1667, 0.4273], ["Ga", 0.3333, 0.5, 0.4273], ["Ga", 0.5, 0.8333, 0.4273], ["Ga", 0.5, 0.3333, 0.4273], ["Ga", 0.6667, 0.6667, 0.4273], ["Ga", 0.8333, 1.0, 0.4273], ["Ga", 0.6667, 0.1667, 0.4273], ["Ga", 0.8333, 0.5, 0.4273], ["Ga", 0.0, 0.8333, 0.4273], ["Ga", 1.0, 0.3333, 0.4273], ["N", 0.0, 0.5, 0.4138], ["N", 0.1667, 0.8333, 0.4138], ["N", 0.0, 0.0, 0.4138], ["N", 0.1667, 0.3333, 0.4138], ["N", 0.3333, 0.6667, 0.4138], ["N", 0.3333, 0.1667, 0.4138], ["N", 0.5, 0.5, 0.4138], ["N", 0.6667, 0.8333, 0.4138], ["N", 0.5, 0.0, 0.4138], ["N", 0.6667, 0.3333, 0.4138], ["N", 0.8333, 0.6667, 0.4138], ["N", 0.8333, 0.1667, 0.4138], ["Ga", 0.0, 0.5, 0.3725], ["Ga", 0.1667, 0.8333, 0.3725], ["Ga", 0.0, 0.0, 0.3725], ["Ga", 0.1667, 0.3333, 0.3725], ["Ga", 0.3333, 0.6667, 0.3725], ["Ga", 0.3333, 0.1667, 0.3725], ["Ga", 0.5, 0.5, 0.3725], ["Ga", 0.6667, 0.8333, 0.3725], ["Ga", 0.5, 0.0, 0.3725], ["Ga", 0.6667, 0.3333, 0.3725], ["Ga", 0.8333, 0.6667, 0.3725], ["Ga", 0.8333, 0.1667, 0.3725], ["N", 0.1667, 0.6667, 0.359], ["N", 0.3333, 1.0, 0.359], ["N", 0.1667, 0.1667, 0.359], ["N", 0.3333, 0.5, 0.359], ["N", 0.5, 0.8333, 0.359], ["N", 0.5, 0.3333, 0.359], ["N", 0.6667, 0.6667, 0.359], ["N", 0.8333, 1.0, 0.359], ["N", 0.6667, 0.1667, 0.359], ["N", 0.8333, 0.5, 0.359], ["N", 0.0, 0.8333, 0.359], ["N", 1.0, 0.3333, 0.359], ["H", 0.3333, 1.0, 0.3375], ["H", 0.1667, 0.1667, 0.3375], ["H", 0.3333, 0.5, 0.3375], ["H", 0.5, 0.8333, 0.3375], ["H", 0.6667, 0.6667, 0.3375], ["H", 0.6667, 0.1667, 0.3375], ["H", 0.8333, 0.5, 0.3375], ["H", 0.0, 0.8333, 0.3375], ["H", 1.0, 0.3333, 0.3375], ["Ga", 0.9969, 0.4907, 0.0031], ["Ga", 0.164, 0.8283, 0.9971], ["Ga", 0.9978, 0.9898, 0.9991], ["Ga", 0.1649, 0.3251, 0.9982], ["Ga", 0.331, 0.662, 0.0083], ["Ga", 0.3333, 0.1614, 0.9959], ["Ga", 0.4982, 0.5008, 0.9975], ["Ga", 0.668, 0.831, 0.0001], ["Ga", 0.4975, 0.997, 0.0023], ["Ga", 0.6679, 0.3286, 0.0044], ["Ga", 0.8343, 0.6594, 0.9964], ["Ga", 0.8327, 0.1591, 0.0045], ["N", 0.1635, 0.6616, 0.0136], ["N", 0.3299, 0.9951, 0.0126], ["N", 0.1669, 0.1601, 0.0122], ["N", 0.3307, 0.4941, 0.0134], ["N", 0.4998, 0.8291, 0.0142], ["N", 0.4983, 0.332, 0.0119], ["N", 0.6675, 0.6641, 0.0117], ["N", 0.8329, 0.9936, 0.0143], ["N", 0.6652, 0.1594, 0.0159], ["N", 0.8338, 0.4978, 0.0148], ["N", 0.9984, 0.8239, 0.0127], ["N", 0.001, 0.3252, 0.0147], ["Ga", 0.1648, 0.6673, 0.0557], ["Ga", 0.3316, 0.9999, 0.0541], ["Ga", 0.1668, 0.1652, 0.0536], ["Ga", 0.3331, 0.4967, 0.0553], ["Ga", 0.5021, 0.8346, 0.056], ["Ga", 0.4981, 0.3326, 0.054], ["Ga", 0.6675, 0.6659, 0.0536], ["Ga", 0.8342, 0.9986, 0.0554], ["Ga", 0.6665, 0.1659, 0.0564], ["Ga", 0.8335, 0.5014, 0.0554], ["Ga", 0.9994, 0.8316, 0.0538], ["Ga", 0.0012, 0.3324, 0.0556], ["N", 0.0, 0.5, 0.0683], ["N", 0.1667, 0.8333, 0.0683], ["N", 0.0, 0.0, 0.0683], ["N", 0.1667, 0.3333, 0.0683], ["N", 0.3333, 0.6667, 0.0683], ["N", 0.3333, 0.1667, 0.0683], ["N", 0.5, 0.5, 0.0683], ["N", 0.6667, 0.8333, 0.0683], ["N", 0.5, 0.0, 0.0683], ["N", 0.6667, 0.3333, 0.0683], ["N", 0.8333, 0.6667, 0.0683], ["N", 0.8333, 0.1667, 0.0683], ["Ga", 0.0, 0.5, 0.1095], ["Ga", 0.1667, 0.8333, 0.1095], ["Ga", 0.0, 0.0, 0.1095], ["Ga", 0.1667, 0.3333, 0.1095], ["Ga", 0.3333, 0.6667, 0.1095], ["Ga", 0.3333, 0.1667, 0.1095], ["Ga", 0.5, 0.5, 0.1095], ["Ga", 0.6667, 0.8333, 0.1095], ["Ga", 0.5, 0.0, 0.1095], ["Ga", 0.6667, 0.3333, 0.1095], ["Ga", 0.8333, 0.6667, 0.1095], ["Ga", 0.8333, 0.1667, 0.1095], ["N", 0.1667, 0.6667, 0.123], ["N", 0.3333, 1.0, 0.123], ["N", 0.1667, 0.1667, 0.123], ["N", 0.3333, 0.5, 0.123], ["N", 0.5, 0.8333, 0.123], ["N", 0.5, 0.3333, 0.123], ["N", 0.6667, 0.6667, 0.123], ["N", 0.8333, 1.0, 0.123], ["N", 0.6667, 0.1667, 0.123], ["N", 0.8333, 0.5, 0.123], ["N", 0.0, 0.8333, 0.123], ["N", 1.0, 0.3333, 0.123], ["Ga", 0.1667, 0.6667, 0.1643], ["Ga", 0.3333, 1.0, 0.1643], ["Ga", 0.1667, 0.1667, 0.1643], ["Ga", 0.3333, 0.5, 0.1643], ["Ga", 0.5, 0.8333, 0.1643], ["Ga", 0.5, 0.3333, 0.1643], ["Ga", 0.6667, 0.6667, 0.1643], ["Ga", 0.8333, 1.0, 0.1643], ["Ga", 0.6667, 0.1667, 0.1643], ["Ga", 0.8333, 0.5, 0.1643], ["Ga", 0.0, 0.8333, 0.1643], ["Ga", 1.0, 0.3333, 0.1643], ["N", 0.0, 0.5, 0.1778], ["N", 0.1667, 0.8333, 0.1778], ["N", 0.0, 0.0, 0.1778], ["N", 0.1667, 0.3333, 0.1778], ["N", 0.3333, 0.6667, 0.1778], ["N", 0.3333, 0.1667, 0.1778], ["N", 0.5, 0.5, 0.1778], ["N", 0.6667, 0.8333, 0.1778], ["N", 0.5, 0.0, 0.1778], ["N", 0.6667, 0.3333, 0.1778], ["N", 0.8333, 0.6667, 0.1778], ["N", 0.8333, 0.1667, 0.1778], ["Ga", 0.0, 0.5, 0.219], ["Ga", 0.1667, 0.8333, 0.219], ["Ga", 0.0, 0.0, 0.219], ["Ga", 0.1667, 0.3333, 0.219], ["Ga", 0.3333, 0.6667, 0.219], ["Ga", 0.3333, 0.1667, 0.219], ["Ga", 0.5, 0.5, 0.219], ["Ga", 0.6667, 0.8333, 0.219], ["Ga", 0.5, 0.0, 0.219], ["Ga", 0.6667, 0.3333, 0.219], ["Ga", 0.8333, 0.6667, 0.219], ["Ga", 0.8333, 0.1667, 0.219], ["N", 0.1667, 0.6667, 0.2325], ["N", 0.3333, 1.0, 0.2325], ["N", 0.1667, 0.1667, 0.2325], ["N", 0.3333, 0.5, 0.2325], ["N", 0.5, 0.8333, 0.2325], ["N", 0.5, 0.3333, 0.2325], ["N", 0.6667, 0.6667, 0.2325], ["N", 0.8333, 1.0, 0.2325], ["N", 0.6667, 0.1667, 0.2325], ["N", 0.8333, 0.5, 0.2325], ["N", 0.0, 0.8333, 0.2325], ["N", 1.0, 0.3333, 0.2325], ["H", 0.3333, 1.0, 0.254], ["H", 0.1667, 0.1667, 0.254], ["H", 0.3333, 0.5, 0.254], ["H", 0.5, 0.8333, 0.254], ["H", 0.6667, 0.6667, 0.254], ["H", 0.6667, 0.1667, 0.254], ["H", 0.8333, 0.5, 0.254], ["H", 0.0, 0.8333, 0.254], ["H", 1.0, 0.3333, 0.254], ["O", 0.5198, 0.9923, 0.9635], ["O", 0.1998, 0.2149, 0.8097], ["O", 0.9554, 0.8764, 0.816], ["O", 0.4709, 0.1539, 0.901], ["O", 0.2896, 0.3884, 0.7658], ["La", 0.5341, 0.0972, 0.8513], ["O", 0.2426, 0.8262, 0.7678], ["O", 0.0179, 0.0029, 0.6328], ["O", 0.3691, 0.6025, 0.7253], ["O", 0.2201, 0.1064, 0.8792], ["O", 0.3153, 0.0938, 0.6903], ["O", 0.677, 0.3224, 0.6326], ["Si", 0.4641, 0.5477, 0.7103], ["La", 0.4465, 0.2522, 0.7264], ["O", 0.6921, 0.5676, 0.9041], ["La", 0.5781, 0.3919, 0.9363], ["La", 0.8862, 0.2259, 0.8039], ["O", 0.8787, 0.9224, 0.7341], ["O", 0.1707, 0.8041, 0.9594], ["O", 0.7472, 0.6763, 0.7799], ["Si", 0.1839, 0.6897, 0.7886], ["O", 0.6448, 0.0095, 0.9162], ["O", 0.8006, 0.6483, 0.6269], ["La", 0.0743, 0.8428, 0.861], ["O", 0.4199, 0.2467, 0.7798], ["Si", 0.6738, 0.8819, 0.8468], ["La", 0.8455, 0.3749, 0.6762], ["O", 0.3454, 0.1579, 0.9574], ["O", 0.0134, 0.6839, 0.7334], ["La", 0.4994, 0.1035, 0.6618], ["O", 0.6588, 0.1827, 0.8042], ["O", 0.0351, 0.9009, 0.697], ["O", 0.453, 0.4601, 0.8104], ["O", 0.2441, 0.6711, 0.917], ["O", 0.4856, 0.5133, 0.959], ["La", 0.3402, 0.9221, 0.9253], ["O", 0.4657, 0.2859, 0.8553], ["O", 0.5546, 0.5246, 0.7353], ["O", 0.0781, 0.5471, 0.7699], ["O", 0.5113, 0.5886, 0.6267], ["O", 0.5433, 0.9611, 0.6287], ["Si", 0.923, 0.4359, 0.8498], ["La", 0.4872, 0.9803, 0.7812], ["La", 0.1401, 0.3772, 0.7284], ["O", 0.2737, 0.6159, 0.63], ["O", 0.3557, 0.5396, 0.8704], ["La", 0.2815, 0.6903, 0.8534], ["O", 0.6939, 0.3089, 0.9662], ["O", 0.3187, 0.6776, 0.7988], ["O", 0.0194, 0.8108, 0.9062], ["O", 0.1903, 0.8387, 0.6305], ["O", 0.973, 0.965, 0.9614], ["O", 0.8297, 0.5909, 0.6824], ["La", 0.2518, 0.8792, 0.7167], ["O", 0.0081, 0.5788, 0.8685], ["Si", 0.1408, 0.4703, 0.6422], ["Si", 0.3854, 0.2155, 0.8847], ["La", 0.6133, 0.4862, 0.6554], ["O", 0.6857, 0.799, 0.8737], ["Si", 0.0364, 0.0068, 0.7213], ["O", 0.8051, 0.153, 0.9615], ["O", 0.3561, 0.0106, 0.8188], ["O", 0.9736, 0.4441, 0.9651], ["O", 0.8384, 0.3429, 0.92], ["O", 0.8231, 0.6283, 0.9582], ["O", 0.1139, 0.3063, 0.901], ["O", 0.789, 0.0477, 0.8442], ["O", 0.7765, 0.3081, 0.8622], ["La", 0.2074, 0.313, 0.8568], ["La", 0.1316, 0.1282, 0.9314], ["O", 0.6807, 0.7932, 0.8188], ["Si", 0.6578, 0.0009, 0.9492], ["La", 0.0043, 0.6147, 0.9252], ["La", 0.4743, 0.7615, 0.6571], ["O", 0.3984, 0.8718, 0.684], ["O", 0.9609, 0.4274, 0.7217], ["La", 0.1764, 0.9908, 0.7924], ["O", 0.1682, 0.3269, 0.96], ["O", 0.7702, 0.6182, 0.8319], ["La", 0.8045, 0.8019, 0.9249], ["O", 0.6026, 0.3163, 0.6896], ["O", 0.0584, 0.1515, 0.7073], ["Si", 0.3383, 0.3262, 0.7917], ["O", 0.3893, 0.3441, 0.9029], ["O", 0.8898, 0.4431, 0.8165], ["O", 0.926, 0.019, 0.9056], ["O", 0.0287, 0.3655, 0.847], ["La", 0.9934, 0.7866, 0.6528], ["O", 0.1549, 0.3402, 0.6288], ["O", 0.1208, 0.4464, 0.6755], ["La", 0.6793, 0.4156, 0.7986], ["La", 0.802, 0.6794, 0.7254], ["Si", 0.9596, 0.5293, 0.7459], ["La", 0.8655, 0.1741, 0.8906], ["La", 0.5809, 0.5519, 0.8638], ["O", 0.8002, 0.4673, 0.7566], ["La", 0.1917, 0.1806, 0.6622], ["O", 0.1607, 0.0346, 0.7435], ["O", 0.0005, 0.4698, 0.63], ["O", 0.6708, 0.87, 0.9611], ["Si", 0.8309, 0.3141, 0.9527], ["O", 0.1242, 0.7269, 0.8164], ["O", 0.9167, 0.2063, 0.7583], ["La", 0.2953, 0.4968, 0.9252], ["O", 0.5824, 0.659, 0.6885], ["O", 0.3657, 0.3955, 0.6953], ["O", 0.7303, 0.1418, 0.6856], ["O", 0.5219, 0.8724, 0.844], ["La", 0.7567, 0.0515, 0.7273], ["O", 0.6027, 0.8799, 0.76], ["O", 0.4694, 0.0582, 0.7382], ["La", 0.4967, 0.6485, 0.7739], ["O", 0.3663, 0.2011, 0.6323], ["O", 0.2932, 0.8798, 0.875], ["Si", 0.7993, 0.7467, 0.8107]]}, "structure_after_r2scan": {"lattice_angstrom": [[9.567, 5.524, 0.0], [-9.567, 5.524, 0.0], [0.0, 0.0, 47.431]], "sites_fractional": [["Ga", 0.9981, 0.4993, 0.5907], ["Ga", 0.1755, 0.8366, 0.5926], ["Ga", 0.0052, 0.0016, 0.5942], ["Ga", 0.1669, 0.3308, 0.5899], ["Ga", 0.3265, 0.6598, 0.5911], ["Ga", 0.341, 0.1752, 0.5941], ["Ga", 0.5064, 0.5198, 0.5895], ["Ga", 0.6512, 0.8089, 0.5921], ["Ga", 0.5034, 0.9962, 0.593], ["Ga", 0.6708, 0.3408, 0.5944], ["Ga", 0.8371, 0.6692, 0.5891], ["Ga", 0.83, 0.1623, 0.5858], ["N", 0.1646, 0.6649, 0.5774], ["N", 0.342, 0.0074, 0.5792], ["N", 0.1694, 0.1665, 0.5785], ["N", 0.3307, 0.498, 0.577], ["N", 0.495, 0.8267, 0.5781], ["N", 0.5057, 0.3453, 0.5795], ["N", 0.6757, 0.6687, 0.5738], ["N", 0.8268, 0.9904, 0.5811], ["N", 0.6662, 0.1694, 0.5787], ["N", 0.8353, 0.4996, 0.5776], ["N", 0.0075, 0.8384, 0.5784], ["N", 0.9982, 0.3297, 0.5773], ["Ga", 0.1665, 0.6672, 0.5368], ["Ga", 0.3344, 0.0013, 0.5379], ["Ga", 0.1676, 0.166, 0.5374], ["Ga", 0.3333, 0.5001, 0.5362], ["Ga", 0.4991, 0.8325, 0.5371], ["Ga", 0.5008, 0.335, 0.538], ["Ga", 0.6678, 0.6668, 0.5347], ["Ga", 0.8326, 0.9961, 0.5374], ["Ga", 0.6646, 0.1674, 0.5369], ["Ga", 0.833, 0.4996, 0.5369], ["Ga", 0.0018, 0.8344, 0.5375], ["Ga", 0.0009, 0.3343, 0.536], ["N", 0.0, 0.5, 0.5233], ["N", 0.1667, 0.8333, 0.5233], ["N", 0.0, 0.0, 0.5233], ["N", 0.1667, 0.3333, 0.5233], ["N", 0.3333, 0.6667, 0.5233], ["N", 0.3333, 0.1667, 0.5233], ["N", 0.5, 0.5, 0.5233], ["N", 0.6667, 0.8333, 0.5233], ["N", 0.5, 0.0, 0.5233], ["N", 0.6667, 0.3333, 0.5233], ["N", 0.8333, 0.6667, 0.5233], ["N", 0.8333, 0.1667, 0.5233], ["Ga", 0.0, 0.5, 0.482], ["Ga", 0.1667, 0.8333, 0.482], ["Ga", 0.0, 0.0, 0.482], ["Ga", 0.1667, 0.3333, 0.482], ["Ga", 0.3333, 0.6667, 0.482], ["Ga", 0.3333, 0.1667, 0.482], ["Ga", 0.5, 0.5, 0.482], ["Ga", 0.6667, 0.8333, 0.482], ["Ga", 0.5, 0.0, 0.482], ["Ga", 0.6667, 0.3333, 0.482], ["Ga", 0.8333, 0.6667, 0.482], ["Ga", 0.8333, 0.1667, 0.482], ["N", 0.1667, 0.6667, 0.4685], ["N", 0.3333, 1.0, 0.4685], ["N", 0.1667, 0.1667, 0.4685], ["N", 0.3333, 0.5, 0.4685], ["N", 0.5, 0.8333, 0.4685], ["N", 0.5, 0.3333, 0.4685], ["N", 0.6667, 0.6667, 0.4685], ["N", 0.8333, 1.0, 0.4685], ["N", 0.6667, 0.1667, 0.4685], ["N", 0.8333, 0.5, 0.4685], ["N", 0.0, 0.8333, 0.4685], ["N", 1.0, 0.3333, 0.4685], ["Ga", 0.1667, 0.6667, 0.4273], ["Ga", 0.3333, 1.0, 0.4273], ["Ga", 0.1667, 0.1667, 0.4273], ["Ga", 0.3333, 0.5, 0.4273], ["Ga", 0.5, 0.8333, 0.4273], ["Ga", 0.5, 0.3333, 0.4273], ["Ga", 0.6667, 0.6667, 0.4273], ["Ga", 0.8333, 1.0, 0.4273], ["Ga", 0.6667, 0.1667, 0.4273], ["Ga", 0.8333, 0.5, 0.4273], ["Ga", 0.0, 0.8333, 0.4273], ["Ga", 1.0, 0.3333, 0.4273], ["N", 0.0, 0.5, 0.4138], ["N", 0.1667, 0.8333, 0.4138], ["N", 0.0, 0.0, 0.4138], ["N", 0.1667, 0.3333, 0.4138], ["N", 0.3333, 0.6667, 0.4138], ["N", 0.3333, 0.1667, 0.4138], ["N", 0.5, 0.5, 0.4138], ["N", 0.6667, 0.8333, 0.4138], ["N", 0.5, 0.0, 0.4138], ["N", 0.6667, 0.3333, 0.4138], ["N", 0.8333, 0.6667, 0.4138], ["N", 0.8333, 0.1667, 0.4138], ["Ga", 0.0, 0.5, 0.3725], ["Ga", 0.1667, 0.8333, 0.3725], ["Ga", 0.0, 0.0, 0.3725], ["Ga", 0.1667, 0.3333, 0.3725], ["Ga", 0.3333, 0.6667, 0.3725], ["Ga", 0.3333, 0.1667, 0.3725], ["Ga", 0.5, 0.5, 0.3725], ["Ga", 0.6667, 0.8333, 0.3725], ["Ga", 0.5, 0.0, 0.3725], ["Ga", 0.6667, 0.3333, 0.3725], ["Ga", 0.8333, 0.6667, 0.3725], ["Ga", 0.8333, 0.1667, 0.3725], ["N", 0.1667, 0.6667, 0.359], ["N", 0.3333, 1.0, 0.359], ["N", 0.1667, 0.1667, 0.359], ["N", 0.3333, 0.5, 0.359], ["N", 0.5, 0.8333, 0.359], ["N", 0.5, 0.3333, 0.359], ["N", 0.6667, 0.6667, 0.359], ["N", 0.8333, 1.0, 0.359], ["N", 0.6667, 0.1667, 0.359], ["N", 0.8333, 0.5, 0.359], ["N", 0.0, 0.8333, 0.359], ["N", 1.0, 0.3333, 0.359], ["H", 0.3333, 1.0, 0.3375], ["H", 0.1667, 0.1667, 0.3375], ["H", 0.3333, 0.5, 0.3375], ["H", 0.5, 0.8333, 0.3375], ["H", 0.6667, 0.6667, 0.3375], ["H", 0.6667, 0.1667, 0.3375], ["H", 0.8333, 0.5, 0.3375], ["H", 0.0, 0.8333, 0.3375], ["H", 1.0, 0.3333, 0.3375], ["Ga", 0.9966, 0.4963, 0.003], ["Ga", 0.1643, 0.8318, 0.9974], ["Ga", 0.9985, 0.9967, 0.9987], ["Ga", 0.1661, 0.3326, 0.9987], ["Ga", 0.331, 0.6657, 0.0078], ["Ga", 0.3302, 0.1634, 0.9959], ["Ga", 0.4982, 0.5069, 0.9976], ["Ga", 0.6681, 0.8371, 0.9991], ["Ga", 0.4966, 0.0013, 0.0018], ["Ga", 0.6651, 0.3331, 0.0044], ["Ga", 0.8338, 0.6652, 0.9963], ["Ga", 0.8328, 0.1653, 0.0035], ["N", 0.1635, 0.6647, 0.0141], ["N", 0.33, 0.9987, 0.013], ["N", 0.1665, 0.1657, 0.0124], ["N", 0.3319, 0.4993, 0.0142], ["N", 0.4997, 0.8335, 0.0137], ["N", 0.4957, 0.3354, 0.0119], ["N", 0.6683, 0.6709, 0.0119], ["N", 0.8324, 0.9994, 0.014], ["N", 0.6651, 0.164, 0.0155], ["N", 0.8328, 0.5024, 0.0149], ["N", 0.9987, 0.8299, 0.0125], ["N", 0.9998, 0.3302, 0.0146], ["Ga", 0.1648, 0.6675, 0.0556], ["Ga", 0.3317, 0.0003, 0.054], ["Ga", 0.1668, 0.1659, 0.0535], ["Ga", 0.3333, 0.4976, 0.0553], ["Ga", 0.5023, 0.8351, 0.0555], ["Ga", 0.4972, 0.333, 0.0538], ["Ga", 0.6678, 0.6671, 0.0534], ["Ga", 0.8341, 0.9995, 0.0549], ["Ga", 0.6666, 0.1663, 0.056], ["Ga", 0.8333, 0.502, 0.0552], ["Ga", 0.9993, 0.8324, 0.0535], ["Ga", 0.0009, 0.3327, 0.0553], ["N", 0.0, 0.5, 0.0683], ["N", 0.1667, 0.8333, 0.0683], ["N", 0.0, 0.0, 0.0683], ["N", 0.1667, 0.3333, 0.0683], ["N", 0.3333, 0.6667, 0.0683], ["N", 0.3333, 0.1667, 0.0683], ["N", 0.5, 0.5, 0.0683], ["N", 0.6667, 0.8333, 0.0683], ["N", 0.5, 0.0, 0.0683], ["N", 0.6667, 0.3333, 0.0683], ["N", 0.8333, 0.6667, 0.0683], ["N", 0.8333, 0.1667, 0.0683], ["Ga", 0.0, 0.5, 0.1095], ["Ga", 0.1667, 0.8333, 0.1095], ["Ga", 0.0, 0.0, 0.1095], ["Ga", 0.1667, 0.3333, 0.1095], ["Ga", 0.3333, 0.6667, 0.1095], ["Ga", 0.3333, 0.1667, 0.1095], ["Ga", 0.5, 0.5, 0.1095], ["Ga", 0.6667, 0.8333, 0.1095], ["Ga", 0.5, 0.0, 0.1095], ["Ga", 0.6667, 0.3333, 0.1095], ["Ga", 0.8333, 0.6667, 0.1095], ["Ga", 0.8333, 0.1667, 0.1095], ["N", 0.1667, 0.6667, 0.123], ["N", 0.3333, 1.0, 0.123], ["N", 0.1667, 0.1667, 0.123], ["N", 0.3333, 0.5, 0.123], ["N", 0.5, 0.8333, 0.123], ["N", 0.5, 0.3333, 0.123], ["N", 0.6667, 0.6667, 0.123], ["N", 0.8333, 1.0, 0.123], ["N", 0.6667, 0.1667, 0.123], ["N", 0.8333, 0.5, 0.123], ["N", 0.0, 0.8333, 0.123], ["N", 1.0, 0.3333, 0.123], ["Ga", 0.1667, 0.6667, 0.1643], ["Ga", 0.3333, 1.0, 0.1643], ["Ga", 0.1667, 0.1667, 0.1643], ["Ga", 0.3333, 0.5, 0.1643], ["Ga", 0.5, 0.8333, 0.1643], ["Ga", 0.5, 0.3333, 0.1643], ["Ga", 0.6667, 0.6667, 0.1643], ["Ga", 0.8333, 1.0, 0.1643], ["Ga", 0.6667, 0.1667, 0.1643], ["Ga", 0.8333, 0.5, 0.1643], ["Ga", 0.0, 0.8333, 0.1643], ["Ga", 1.0, 0.3333, 0.1643], ["N", 0.0, 0.5, 0.1778], ["N", 0.1667, 0.8333, 0.1778], ["N", 0.0, 0.0, 0.1778], ["N", 0.1667, 0.3333, 0.1778], ["N", 0.3333, 0.6667, 0.1778], ["N", 0.3333, 0.1667, 0.1778], ["N", 0.5, 0.5, 0.1778], ["N", 0.6667, 0.8333, 0.1778], ["N", 0.5, 0.0, 0.1778], ["N", 0.6667, 0.3333, 0.1778], ["N", 0.8333, 0.6667, 0.1778], ["N", 0.8333, 0.1667, 0.1778], ["Ga", 0.0, 0.5, 0.219], ["Ga", 0.1667, 0.8333, 0.219], ["Ga", 0.0, 0.0, 0.219], ["Ga", 0.1667, 0.3333, 0.219], ["Ga", 0.3333, 0.6667, 0.219], ["Ga", 0.3333, 0.1667, 0.219], ["Ga", 0.5, 0.5, 0.219], ["Ga", 0.6667, 0.8333, 0.219], ["Ga", 0.5, 0.0, 0.219], ["Ga", 0.6667, 0.3333, 0.219], ["Ga", 0.8333, 0.6667, 0.219], ["Ga", 0.8333, 0.1667, 0.219], ["N", 0.1667, 0.6667, 0.2325], ["N", 0.3333, 1.0, 0.2325], ["N", 0.1667, 0.1667, 0.2325], ["N", 0.3333, 0.5, 0.2325], ["N", 0.5, 0.8333, 0.2325], ["N", 0.5, 0.3333, 0.2325], ["N", 0.6667, 0.6667, 0.2325], ["N", 0.8333, 1.0, 0.2325], ["N", 0.6667, 0.1667, 0.2325], ["N", 0.8333, 0.5, 0.2325], ["N", 0.0, 0.8333, 0.2325], ["N", 1.0, 0.3333, 0.2325], ["H", 0.3333, 1.0, 0.254], ["H", 0.1667, 0.1667, 0.254], ["H", 0.3333, 0.5, 0.254], ["H", 0.5, 0.8333, 0.254], ["H", 0.6667, 0.6667, 0.254], ["H", 0.6667, 0.1667, 0.254], ["H", 0.8333, 0.5, 0.254], ["H", 0.0, 0.8333, 0.254], ["H", 1.0, 0.3333, 0.254], ["O", 0.5168, 0.0041, 0.963], ["O", 0.2156, 0.2762, 0.81], ["O", 0.97, 0.9268, 0.8157], ["O", 0.4768, 0.1948, 0.9016], ["O", 0.3089, 0.4507, 0.7666], ["La", 0.5395, 0.1415, 0.8525], ["O", 0.2447, 0.8794, 0.7709], ["O", 0.0259, 0.0183, 0.6325], ["O", 0.3796, 0.6478, 0.7222], ["O", 0.2252, 0.1476, 0.8798], ["O", 0.3349, 0.1406, 0.6913], ["O", 0.6805, 0.352, 0.6327], ["Si", 0.4752, 0.5894, 0.7091], ["La", 0.4663, 0.3028, 0.7269], ["O", 0.7081, 0.6074, 0.903], ["La", 0.6001, 0.4332, 0.9344], ["La", 0.8961, 0.2743, 0.8047], ["O", 0.8893, 0.9653, 0.7341], ["O", 0.1732, 0.8024, 0.9604], ["O", 0.7623, 0.7277, 0.7793], ["Si", 0.1975, 0.7413, 0.7909], ["O", 0.6514, 0.0342, 0.9157], ["O", 0.8181, 0.6728, 0.6268], ["La", 0.082, 0.8798, 0.861], ["O", 0.4326, 0.3026, 0.7798], ["Si", 0.6852, 0.927, 0.8467], ["La", 0.8605, 0.4169, 0.6771], ["O", 0.3265, 0.1457, 0.9577], ["O", 0.0278, 0.7352, 0.7335], ["La", 0.5155, 0.1443, 0.6627], ["O", 0.6684, 0.2299, 0.8044], ["O", 0.0534, 0.9555, 0.6962], ["O", 0.4744, 0.5164, 0.8109], ["O", 0.2492, 0.7019, 0.9129], ["O", 0.4915, 0.5338, 0.9598], ["La", 0.3311, 0.9558, 0.9257], ["O", 0.4692, 0.3346, 0.8571], ["O", 0.5676, 0.5731, 0.7346], ["O", 0.0903, 0.6009, 0.7716], ["O", 0.5489, 0.6602, 0.6204], ["O", 0.5405, 0.9812, 0.63], ["Si", 0.9305, 0.4789, 0.8508], ["La", 0.4953, 0.0233, 0.7832], ["La", 0.1535, 0.421, 0.7288], ["O", 0.2788, 0.6194, 0.6298], ["O", 0.3676, 0.5751, 0.8719], ["La", 0.2939, 0.7322, 0.8572], ["O", 0.6866, 0.3227, 0.9662], ["O", 0.3402, 0.7373, 0.7979], ["O", 0.0445, 0.8527, 0.9087], ["O", 0.1896, 0.8332, 0.6304], ["O", 0.9773, 0.9871, 0.9612], ["O", 0.838, 0.6319, 0.6827], ["La", 0.2635, 0.9317, 0.7193], ["O", 0.009, 0.6199, 0.8702], ["Si", 0.1428, 0.478, 0.642], ["Si", 0.3899, 0.2574, 0.8861], ["La", 0.6299, 0.5298, 0.656], ["O", 0.6984, 0.8418, 0.8731], ["Si", 0.0463, 0.0536, 0.7214], ["O", 0.8025, 0.1707, 0.9612], ["O", 0.3658, 0.0666, 0.82], ["O", 0.9704, 0.4576, 0.965], ["O", 0.8282, 0.3663, 0.9203], ["O", 0.823, 0.6423, 0.9581], ["O", 0.1158, 0.3459, 0.9024], ["O", 0.803, 0.0924, 0.8445], ["O", 0.7853, 0.3484, 0.8628], ["La", 0.2138, 0.353, 0.8576], ["La", 0.1372, 0.1616, 0.9314], ["O", 0.6935, 0.8428, 0.8181], ["Si", 0.6565, 0.0176, 0.9485], ["La", 0.0092, 0.6394, 0.9244], ["La", 0.4559, 0.788, 0.6596], ["O", 0.4013, 0.9146, 0.6854], ["O", 0.9839, 0.4839, 0.722], ["La", 0.1922, 0.0538, 0.7928], ["O", 0.176, 0.3524, 0.961], ["O", 0.7859, 0.6698, 0.8315], ["La", 0.8185, 0.8375, 0.924], ["O", 0.6198, 0.3646, 0.6891], ["O", 0.0648, 0.1964, 0.7074], ["Si", 0.3559, 0.3856, 0.7922], ["O", 0.3903, 0.3776, 0.9064], ["O", 0.8984, 0.4903, 0.8177], ["O", 0.9352, 0.0537, 0.9054], ["O", 0.0407, 0.4145, 0.848], ["La", 0.0087, 0.8161, 0.6538], ["O", 0.1575, 0.3478, 0.6289], ["O", 0.1275, 0.4652, 0.6754], ["La", 0.6929, 0.4649, 0.7983], ["La", 0.8139, 0.7249, 0.7263], ["Si", 0.977, 0.5817, 0.7465], ["La", 0.8714, 0.2094, 0.8907], ["La", 0.5926, 0.5979, 0.8624], ["O", 0.8148, 0.5166, 0.7561], ["La", 0.1965, 0.2007, 0.6636], ["O", 0.1722, 0.0874, 0.7436], ["O", 0.0019, 0.474, 0.6296], ["O", 0.6736, 0.8885, 0.9606], ["Si", 0.8253, 0.3317, 0.9527], ["O", 0.1413, 0.7666, 0.8206], ["O", 0.9346, 0.2567, 0.7591], ["La", 0.3022, 0.5302, 0.9256], ["O", 0.59, 0.6971, 0.6863], ["O", 0.38, 0.4346, 0.6949], ["O", 0.742, 0.1879, 0.6865], ["O", 0.5336, 0.9185, 0.8449], ["La", 0.7709, 0.0989, 0.7286], ["O", 0.6153, 0.9313, 0.7598], ["O", 0.4781, 0.1062, 0.7403], ["La", 0.5127, 0.7009, 0.7736], ["O", 0.3628, 0.2092, 0.632], ["O", 0.304, 0.9275, 0.8754], ["Si", 0.8136, 0.7977, 0.8102]]}, "definitions": "The barrier for holes is the channel's valence edge less the insulator's, and that for electrons is the insulator's conduction edge less the channel's. By our own rule, the glass's valence edge passes over one filled level for every 20 anions, which in oxides usually puts it 0.2 to 0.7 eV under the highest, and with nitrogen can put it further. Its conduction edge passes over up to as many empty levels that are spread over fewer than ten atoms.", "run_times": ["r²SCAN and HSE06 on the channel's crystal (4 atoms): 11 s on 16 vCPUs (Intel Xeon).", "melt, quench and vibrations of the glass with PET-MAD, 6 runs (98 atoms): 1,743 to 2,119 s each on 4 vCPUs (AMD EPYC).", "r²SCAN relaxation of the glass in the DFT code, 6 runs (98 atoms): 202 to 848 s each on 16 vCPUs (AMD EPYC, Intel Xeon).", "levels of the glass in the DFT code, once with HSE06 and twice with dielectric-dependent PBE0, 6 runs (98 atoms): 207 to 514 s each on 16 vCPUs (AMD EPYC).", "melt and quench of the insulator on the channel with PET-MAD, 10 runs (283 atoms): 1,240 to 1,668 s each on 16 vCPUs (AMD EPYC).", "r²SCAN relaxation of the stack in the DFT code, 10 runs (373 atoms): 466 to 1,004 s each on 16 vCPUs (AMD EPYC, Intel Xeon)."]}